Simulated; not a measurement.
{"formula": "CoP3", "space_group": "Im-3", "property": "vacancy", "of": {"defect": "Co vacancy", "charge": 0}, "method": {"name": "r²SCAN supercell, relaxed in a fixed cell", "program": "dft", "known_error": "In 25 pure metals the vacancy's energy was 0.3 eV from the measured one on average and up to 1.1 eV off; no alloy or metallic compound was checked, and of magnetic compounds only two oxides, whose O vacancies were 0.3 and 0.9 eV too high."}, "caution": "The crystal's structure or ground state is in some doubt; see the notes after the results.", "values": {"formation_energy_with_its_atom_put_in_its_element_eV": null, "element_as": null, "change_of_net_moment_muB": null}, "structure": {"cell": {"a": 7.69}, "sites": [["Co", "8c", 0.25, 0.25, 0.25], ["P", "24g", 0, 0.1455, 0.3478]], "relaxed_in": "r²SCAN", "starting_structure": "a measured one from the Crystallography Open Database"}, "ground_state": {"method": "r²SCAN", "program": "dft", "energy_above_hull_meV_per_atom": 0, "magnetic_order": "none"}, "notes_on_the_results": {"notes": ["Its energy isn't settled. It seems to shift the Fermi level of so small a supercell, which can make its energy far too high. In a supercell of 64 atoms that repeats every 10.9 Å, the calculation gave 5.35 eV for the vacancy, against ferromagnetic fcc Co (space group Fm-3m, lower in r²SCAN than its usual form). A lone vacancy's energy in this crystal may be very different, so nothing here counts as a value. A learned potential (PET-OMat) gave DFT its first guess.", "The remaining notes are on the crystal's structure and ground state.", "The ground state's bands, in r²SCAN, touch or overlap only slightly, and that functional can close a real gap."]}, "run_times": {"this_property": ["The learned potential PET-OMat, relaxations of a supercell with a vacancy (63 atoms, 1 defect position): 35 s on 16 vCPUs (AMD EPYC).", "r²SCAN relaxation in a fixed cell, 2 runs (16 k-points, 4 steps): 14 s (63 atoms) and 14 s (64 atoms) on 16 vCPUs (AMD EPYC).", "r²SCAN single point, 5 runs: from 7 s (16 atoms, 864 k-points) to 71 s (63 atoms, 6×6×6 k-mesh) on 16 vCPUs (AMD EPYC), summing to 2.5 min.", "r²SCAN single point (16 atoms, 4×4×4 k-mesh): 6 s on 4 vCPUs (AMD EPYC).", "Together these used 57 vCPU-minutes.", "Its runs, timed or not, include those on the perfect crystal, but not any shared ones behind its element's energy."]}}